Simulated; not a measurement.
{"formula": "YbNb(PO4)2", "space_group": "C2/m", "property": "a calculation that gave no result", "of": {"calculation": "the spins' linear response", "settings": {"transition": "Curie", "functional": "r2SCAN"}}, "method": {"name": "the spins' linear response, for the crystal as relaxed in r²SCAN", "program": "dft"}, "notes": ["The remaining notes are on the crystal's structure and ground state.", "r²SCAN binds trivalent Yb too weakly, by about 0.6 eV for each Yb atom beyond its usual error, and divalent YbCl₂ by 0.4, in our tests against measurement. It also puts Yb's filled 4f levels too high, which narrows the gap of a compound of divalent Yb or closes it.", "r²SCAN can give a metal moments that are too large, or that the real one lacks, and can choose the wrong order."], "caution": "The crystal's structure or ground state is in some doubt; see the notes after the results.", "structure": {"cell": {"a": 8.088, "b": 5.359, "c": 7.082, "beta": 91.77}, "sites": [["Yb", "2a", 0, 0, 0], ["Nb", "2c", 0, 0, 0.5], ["P", "4i", 0.3598, 0, 0.7379], ["O", "4i", 0.2421, 0, 0.5623], ["O", "4i", 0.2743, 0, 0.9236], ["O", "8j", 0.032, 0.2607, 0.2746]], "relaxed_in": "r²SCAN", "starting_structure": "a calculated one from the Alexandria database"}, "ground_state": {"method": "r²SCAN", "program": "dft", "energy_above_hull_meV_per_atom": 84, "magnetic_order": "ferrimagnetic", "kind_of_order_is_decided_in_this_method": false}, "notes_on_the_results": {"notes": ["The calculation in r²SCAN gave no ordering temperature. The order doesn't hold on the finer mesh, since some of its spins turn over, so there are no values.", "The remaining notes are on the crystal's structure and ground state.", "The magnetic order is undecided, since the lowest states are too close to rank with confidence.", "The ground state's Fermi level lies about 0.2 eV below a gap of about 0.3 eV, with 1 hole between them for every 12 atoms.", "With an open 4f shell on Yb, the crystal may really have a gap: in our tests r²SCAN left none in NaYbS₂, to which HSE06 gave 2.2 eV."]}, "run_times": {"this_calculation": ["r²SCAN single point (12 atoms, 96 k-points, spin-polarised, light settings): 22 s on 4 vCPUs (Intel Xeon).", "r²SCAN single point with exchange couplings (12 atoms, 588 k-points, spin-polarised): 52 min on 16 vCPUs (Intel Xeon).", "Together these used 14 vCPU-hours."]}}